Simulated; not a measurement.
{"formula": "Rb2K3TeO6", "space_group": "C2/m", "property": "orbital make-up of the electronic states", "method": {"name": "r²SCAN, with Löwdin's projections of the states", "program": "our DFT code", "known_error": "In our tests on 61 crystals, our DFT code and VASP agreed within 0.05 eV on a centre and 1 point on a share nine times in ten, but another choice of orbitals often changes a share by 10 to 60% of itself, and typically moves a centre by 0.1 eV, or by 0.3 for an early metal's d and 0.7 for a metal's p."}, "notes": ["Our DFT code projects the states on free atoms' orbitals, made orthogonal by Löwdin's method, and our own script averages over energy, so counts and shares are approximate.", "A shell's centre is the mean energy of the middle 80% of its filled states, over all its element's atoms, and its marks are the means around their 10% and 90% points. Its count includes its share of the bonds, so a formally empty shell has one too.", "What a shell has below the lowest energy that is counted, as in the 2s bands of N, O and F, is left out, so its count can be short.", "Densities of states are of both spins, and are converged to about 5%, except beside narrow peaks and in dips. Those at the Fermi level are averaged over about 0.1 eV, so beside a steep edge they take in its tail.", "The empty d shells of Rb and K aren't projected on, though those of Ca, Sr and Ba are. So the other atoms' figures take in part of that weight, and can read up to about a fifth higher than they would beside one of those three.", "The rest of the states lies in shells that aren't named, such as most elements' outer s, or in no orbital, as between the atoms. Most metals' empty p shells aren't projected on, so their neighbours' counts and shares take in part of that weight.", "These states are calculated without spin–orbit coupling, which would split Rb 4p and Te 5p.", "The remaining notes are on the crystal's structure and ground state.", "Without a U, r²SCAN can turn an insulating oxide or halide with moments into a metal.", "r²SCAN can give a metal moments that are too large, or that the real one lacks, and can choose the wrong order."], "caution": "The crystal's structure or ground state is in some doubt; see the notes after the results.", "structure": {"cell": {"a": 6.746, "b": 11.491, "c": 6.295, "beta": 112.39}, "sites": [["Rb", "4g", 0, 0.1665, 0], ["K", "2c", 0, 0, 0.5], ["K", "4h", 0, 0.3374, 0.5], ["Te", "2b", 0, 0.5, 0], ["O", "4i", 0.3282, 0, 0.187], ["O", "8j", 0.1842, 0.3803, 0.1994]], "relaxed_in": "r²SCAN", "starting_structure": "a calculated one from the Alexandria database"}, "values": {"filled_shells": {"Rb 4p": {"electrons_per_atom": 5.9, "centre_eV": -9.73, "lower_mark_eV": -9.9, "upper_mark_eV": -9.4}, "K 3p": {"electrons_per_atom": 6.0, "centre_eV": -12.8, "lower_mark_eV": -13.0, "upper_mark_eV": -12.5}, "Te 5s": {"electrons_per_atom": 0.7, "centre_eV": -8.42, "lower_mark_eV": -9.4, "upper_mark_eV": -8.3}, "Te 5p": {"electrons_per_atom": 1.2, "centre_eV": -4.44, "lower_mark_eV": -4.5, "upper_mark_eV": -4.3}, "O 2p": {"electrons_per_atom": 5.1, "centre_eV": -1.58, "lower_mark_eV": -4.5, "upper_mark_eV": -0.4}}, "states_at_the_fermi_level_per_eV_per_atom": 0.8, "mean_states_per_eV_per_atom_in_ranges_from_the_fermi_level": {"−1.5 to 0 eV": 1.04, "−0.3 to 0 eV": 0.56, "0 to 0.3 eV": 0.28, "0 to 1.5 eV": 0.055}, "shares_at_the_fermi_level_percent": {"O 2p": 97, "the rest": 3}, "states_at_the_fermi_level_per_eV_per_atom_of_its_element": {"Te 5s": 0.0, "Te 5p": 0.001, "O 2p": 1.56}}, "ground_state": {"method": "r²SCAN", "program": "our DFT code", "energy_above_hull_meV_per_atom": 81, "magnetic_order": "ferromagnetic", "kind_of_order_is_decided_in_this_method": false}, "notes_on_the_results": {"notes": ["Energies are from the Fermi level, and states are counted down to −12 eV, or −17 for Rb 4p, K 3p and Te 5s. A shell may have gaps between its marks, so its centre is a mean and needn't be a level. Weight in a distant band can pull a mark far out, and the centre too.", "Within 1.5 eV of the Fermi level the density of states, per eV and atom and averaged over about 0.1 eV, is highest (1.59) at −1.05 eV. It stays above half of that from −1.63 to −0.43 eV, which reaches beyond those 1.5 eV. Within 1.5 eV of the Fermi level it is lowest (0.000) at +1.35 eV.", "The remaining notes are on the crystal's structure and ground state.", "The magnetic order is undecided, since the lowest states are too close to rank with confidence.", "The ground state's Fermi level lies about 0.1 eV below a gap of about 2.5 eV, with 1 hole between them for every 12 atoms."]}, "run_times": {"this_property": ["Our DFT code, r²SCAN single point with density of states (12 atoms, 294 k-points, 1,584-point k-mesh for the density of states, spin-polarised): 2.6 min on 16 vCPUs (Intel Xeon)."]}}